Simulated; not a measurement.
{"formula": "ZrFe4Ga", "space_group": "F-43m", "property": "Bader charges", "method": {"name": "r²SCAN, with Bader's analysis of the density", "program": "our DFT code", "known_error": "In our tests on over 100 crystals, our DFT code's and VASP's mean charges of an element differed by 0.01 e in the median, and by about 0.3 e at most, in perchlorates, where our DFT code's match a calculation with all the electrons."}, "notes": ["A Bader charge is not an oxidation state: in a salt it's usually smaller, and in an alloy it also counts how the atoms share the space.", "Our own script averages the atoms' charges, and gives any maximum of the density on a bond between two like atoms of a non-metal or metalloid to those atoms.", "Electrons between the atoms, as in an electride, count as an atom's unless the density has a maximum there.", "The remaining notes are on the crystal's structure and ground state.", "r²SCAN puts the magnetic metals Cr, Fe and Co too low in energy beside many of their compounds, so one that has been made can seem unstable, most of all where that element is among its competing phases.", "r²SCAN can give a metal moments that are too large, or that the real one lacks, and can choose the wrong order."], "structure": {"cell": {"a": 6.908}, "sites": [["Zr", "4a", 0, 0, 0], ["Fe", "16e", 0.6253, 0.6253, 0.6253], ["Ga", "4c", 0.25, 0.25, 0.25]], "relaxed_in": "r²SCAN", "starting_structure": "a calculated one from the Alexandria database"}, "values": {"mean_charges_e": {"Zr": 1.44, "Fe": -0.34, "Ga": -0.09}, "mean_basin_volumes_Å3": {"Zr": 13.6, "Fe": 13.3, "Ga": 15.6}}, "ground_state": {"method": "r²SCAN", "program": "our DFT code", "energy_above_hull_meV_per_atom": 115, "magnetic_order": "ferrimagnetic"}, "run_times": {"this_property": ["Our DFT code, r²SCAN single point with Bader charges (6 atoms, 10×10×10 k-mesh, spin-polarised): 42 s on 4 vCPUs (AMD EPYC)."]}}